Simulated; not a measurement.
{"formula": "Sc8Ga2Si", "space_group": "C2/m", "property": "Bader charges", "method": {"name": "r²SCAN, with Bader's analysis of the density", "program": "our DFT code", "known_error": "In our tests on over 100 crystals, our DFT code's and VASP's mean charges of an element differed by 0.01 e in the median, and by about 0.3 e at most, in perchlorates, where our DFT code's match a calculation with all the electrons."}, "notes": ["Sites are numbered by element in the order of the structure's list, and are given only where an element's atoms differ by 0.05 e or more.", "A Bader charge is not an oxidation state: in a salt it's usually smaller, and in an alloy it also counts how the atoms share the space.", "Our own script averages the atoms' charges, and gives any maximum of the density on a bond between two like atoms of a non-metal or metalloid to those atoms.", "Electrons between the atoms, as in an electride, count as an atom's unless the density has a maximum there."], "caution": "The crystal's structure or ground state is in some doubt; see the notes after the results.", "structure": {"cell": {"a": 17.555, "b": 4.61, "c": 6.091, "beta": 106.28}, "sites": [["Sc", "4i", 0.0912, 0, 0.4586], ["Sc", "4i", 0.1563, 0, 0.9896], ["Sc", "4i", 0.283, 0, 0.6771], ["Sc", "4i", 0.4751, 0, 0.2212], ["Ga", "4i", 0.3212, 0, 0.2554], ["Si", "2a", 0, 0, 0]], "relaxed_in": "r²SCAN", "starting_structure": "a calculated one from the Alexandria database"}, "values": {"mean_charges_e": {"Sc": 1.05, "Ga": -2.63, "Si": -2.88}, "charges_of_unlike_sites_e": {"Sc1": 0.97, "Sc2": 1.06, "Sc3": 1.11, "Sc4": 1.06}, "mean_basin_volumes_Å3": {"Sc": 15.9, "Ga": 35.1, "Si": 36.7}, "electrons_outside_the_atoms_per_formula_unit": 0.27}, "ground_state": {"method": "r²SCAN", "program": "our DFT code", "energy_above_hull_meV_per_atom": 88, "magnetic_order": "ferromagnetic", "kind_of_order_is_decided_in_this_method": false}, "notes_on_the_results": {"notes": ["The density has maxima away from the nuclei, whose 0.27 electrons per formula unit belong to no atom.", "The remaining notes are on the crystal's structure and ground state.", "The magnetic order is undecided, since the lowest states are too close to rank with confidence. DFT often gives a metal weak moments that the real one lacks, so this one's may not be real."]}, "run_times": {"this_property": ["Our DFT code, r²SCAN single point with Bader charges (11 atoms, 432 k-points, spin-polarised): 59 s on 16 vCPUs (AMD EPYC)."]}}